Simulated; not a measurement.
{"formula": "Sc4C5", "space_group": "Pbam", "property": "optical response and colour of a metal", "method": {"name": "r²SCAN", "program": "dft", "known_error": "In our tests on 21 metals, its reflectance near 633 nm missed the measured one by 4 percentage points in the median, but by 19 to 28 in copper, TiN and AuAl₂, and in an earlier test by 38 in VN."}, "notes": ["The spectrum is that of independent particles, without local fields or spin–orbit coupling. The free electrons' damping isn't calculated, but taken as 0.1 eV. The transitions between bands are smeared by 0.1 eV, and their lifetimes, which would smooth peaks and dips, are left out.", "A reflectance is a flat surface's at normal incidence, and the colour is that of its mirror reflection in daylight. They and ε are means over polarisations. The film is free-standing and has that mean ε, and the sunlight is AM1.5G. The sphere is far smaller than the wavelength, and a value for a range is a mean over photon energy.", "The lowest plasmon is taken as the first energy at which ε₁ rises through zero with an ε₂ under 2, or under 5 if that zero is sharp. The strongest peak of energy loss can lie far higher. Over 8 eV ε₁ often grazes zero, so the plasmon can be many eV wide, and another zero could have counted. Its energy hasn't been tested against measurement."], "structure": {"cell": {"a": 6.122, "b": 11.16, "c": 3.383}, "sites": [["Sc", "4g", 0.1048, 0.1937, 0], ["Sc", "4h", 0.2402, 0.9569, 0.5], ["C", "2a", 0, 0, 0], ["C", "4h", 0.096, 0.6502, 0.5], ["C", "4h", 0.1417, 0.7664, 0.5]], "relaxed_in": "r²SCAN", "starting_structure": "a calculated one from the Open Quantum Materials Database"}, "values": {"unscreened_plasma_energy_of_free_electrons_eV": 3.5, "least_unscreened_plasma_energy_over_polarisations_eV": 2.9, "polarisation_of_plasmon_and_onset": "along c", "lowest_plasmon_eV": 11.19, "interband_onset_eV": null, "reflectance_percent": {"450 nm": 33, "550 nm": 31, "633 nm": 34, "650 nm": 35}, "permittivity_at_633_nm": {"ε1": 2.4, "ε2": 7.8}, "interband_ε2": {"0.5 eV": 17, "0.75 eV": 14, "1 eV": 12, "1.25 eV": 9.7, "1.5 eV": 10, "2 eV": 7.4, "3 eV": 7.6, "5 eV": 7.1}, "colour_CIELAB": {"L*": 64, "a*": 1, "b*": -2, "C*": 2}, "sunlight_absorbed_by_an_opaque_piece_percent": 58, "daylight_through_a_10_nm_film_percent": 48, "width_of_hyperbolic_range_eV": 0.0, "absorption_of_a_small_sphere_in_water_um2_per_um3": {"400 to 700 nm": 19, "700 to 1350 nm": 11}, "mean_interband_ε2_from_800_to_2500_nm": 12}, "ground_state": {"method": "r²SCAN", "program": "dft", "energy_above_hull_meV_per_atom": 19, "magnetic_order": "none"}, "notes_on_the_results": {"notes": ["The free electrons' plasma energy is 3.50 eV (2.9 along a, 3.4 along b and 4.1 along c). The plasmon is given for light polarised along c, where the crystal conducts best. That polarisation's ε₁ first rises through zero at 1.90 eV, but with an ε₂ of 7.4 that is too damped to count as a plasmon. The lowest zero that is sharp, or has little loss, is the plasmon at 11.19 eV.", "Up to 8 eV, the mean ε₂ of the transitions between bands has a local peak of 7.7 at 4.4 eV. For light polarised along c, the ε₂ of the transitions between bands is already over 1 at 0.3 eV, the lowest energy that is looked at, so no onset is given. A clear window, in which it stays under 1 just above the plasmon, is looked for only where the plasmon lies under 5 eV.", "At 633 nm, depending on the polarisation, it reflects 33% along a, 33% along b and 36% along c, a contrast of 3 points.", "The absorption of a small sphere of it in water has no strong, clear peak between 0.5 and 5 eV, but rises to 49 μm² per μm³ by 5 eV. The sphere's plasmon needs ε₁ near −3.5 and a small ε₂.", "From 0.88 eV to 1.89 eV, ε₁ is negative for one polarisation and positive for another, and that is the widest of several such stretches. But to count as hyperbolic it has to be larger in size than ε₂ in both, and no such range is 0.05 eV wide. Within that stretch it comes nearest at 1.36 eV, where ε is 2.8 + 11i along a, 4.1 + 12i along b and −2.7 + 7.2i along c."]}, "run_times": {"this_property": ["r²SCAN single point with independent-particle optics (18 atoms, 270 k-points, 113 empty bands): 19 min on 16 vCPUs (AMD EPYC)."]}}